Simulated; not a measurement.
{"formula": "Zr2Pd4Cu3", "space_group": "C2/m", "property": "optical response and colour of a metal", "method": {"name": "r²SCAN", "program": "dft", "known_error": "In our tests on 21 metals, its reflectance near 633 nm missed the measured one by 4 percentage points in the median, but by 19 to 28 in copper, TiN and AuAl₂, and in an earlier test by 38 in VN."}, "notes": ["The spectrum is that of independent particles, without local fields or spin–orbit coupling. The free electrons' damping isn't calculated, but taken as 0.1 eV. The transitions between bands are smeared by 0.1 eV, and their lifetimes, which would smooth peaks and dips, are left out.", "A reflectance is a flat surface's at normal incidence, and the colour is that of its mirror reflection in daylight. They and ε are means over polarisations. The film is free-standing and has that mean ε, and the sunlight is AM1.5G. The sphere is far smaller than the wavelength, and a value for a range is a mean over photon energy.", "r²SCAN puts the filled d bands of Cu too high, so any transitions from them begin too low, in a true metal by some tenths of an eV.", "The lowest plasmon is taken as the first energy at which ε₁ rises through zero with an ε₂ under 2, or under 5 if that zero is sharp. The strongest peak of energy loss can lie far higher. Over 8 eV ε₁ often grazes zero, so the plasmon can be many eV wide, and another zero could have counted. Its energy hasn't been tested against measurement."], "structure": {"cell": {"a": 8.735, "b": 3.959, "c": 8.295, "beta": 108.37}, "sites": [["Zr", "4i", 0.3235, 0, 0.7705], ["Pd", "4i", 0.0169, 0, 0.3396], ["Pd", "4i", 0.3396, 0, 0.1109], ["Cu", "2a", 0, 0, 0], ["Cu", "4i", 0.3457, 0, 0.4485]], "relaxed_in": "r²SCAN", "starting_structure": "a calculated one from the Alexandria database"}, "values": {"unscreened_plasma_energy_of_free_electrons_eV": 3.57, "least_unscreened_plasma_energy_over_polarisations_eV": 3.01, "polarisation_of_plasmon_and_onset": "in the direction in which the crystal conducts best", "lowest_plasmon_eV": 11.4, "interband_onset_eV": null, "reflectance_percent": {"450 nm": 52, "550 nm": 51, "633 nm": 50, "650 nm": 51}, "permittivity_at_633_nm": {"ε1": 5.2, "ε2": 20}, "interband_ε2": {"0.5 eV": 57, "0.75 eV": 32, "1 eV": 21, "1.25 eV": 22, "1.5 eV": 23, "2 eV": 20, "3 eV": 17, "5 eV": 11}, "colour_CIELAB": {"L*": 77, "a*": 0, "b*": -1, "C*": 1}, "sunlight_absorbed_by_an_opaque_piece_percent": 46, "daylight_through_a_10_nm_film_percent": 21, "width_of_hyperbolic_range_eV": 0.0, "absorption_of_a_small_sphere_in_water_um2_per_um3": {"400 to 700 nm": 12, "700 to 1350 nm": 5.4}, "mean_interband_ε2_from_800_to_2500_nm": 28}, "ground_state": {"method": "r²SCAN", "program": "dft", "energy_above_hull_meV_per_atom": 79, "magnetic_order": "none"}, "notes_on_the_results": {"notes": ["The free electrons' plasma energy is 3.57 eV (4.1 along b, 3.5 along c and 3.0 perpendicular to the bc plane). The plasmon is given for light polarised in the direction in which the crystal conducts best. That polarisation's ε₁ first rises through zero at 1.04 eV, but with an ε₂ of 15 that is too damped to count as a plasmon. The lowest zero that is sharp, or has little loss, is the plasmon at 11.40 eV.", "For light polarised in the direction in which the crystal conducts best, the ε₂ of the transitions between bands is already over 1 at 0.3 eV, the lowest energy that is looked at, so no onset is given. A clear window, in which it stays under 1 just above the plasmon, is looked for only where the plasmon lies under 5 eV.", "At 633 nm, depending on the polarisation, the reflectance runs from 47 to 52%, a contrast of 5 points.", "The absorption of a small sphere of it in water has no strong, clear peak between 0.5 and 5 eV, but rises to 49 μm² per μm³ by 5 eV. The sphere's plasmon needs ε₁ near −3.5 and a small ε₂.", "From 2.65 eV to 3.97 eV, ε₁ is negative for one polarisation and positive for another, and that is the widest of several such stretches. But to count as hyperbolic it has to be larger in size than ε₂ in both, and no such range is 0.05 eV wide. Within that stretch it comes nearest at 3.56 eV, where ε is −2.3 + 15i nearly perpendicular to the ab plane and 2.7 + 17i at 5° from a."]}, "run_times": {"this_property": ["r²SCAN single point with independent-particle optics (9 atoms, 480 k-points, 240-point k-mesh for the optics, 150 bands, k·p interpolation between the k-points): 3.7 min on 4 vCPUs (Intel Xeon)."]}}